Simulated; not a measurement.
{"material": "amorphous Ge₃₀Se₇₀", "family": "chalcogenide glasses", "design": {"Ge": 30, "As": 0, "Sb": 0, "Si": 0, "Ga": 0, "chalcogens": {"Se": 100}}, "nominal_atomic_percent": {"Ge": 30, "Se": 70.0}, "method": "A learned potential (a NEP fitted to r²SCAN-D3) cooled 16 melts of about 400 atoms from 1400 K at 0.5 K/ps in LAMMPS. The melts were cooled under 0.1 GPa, which was then released. The densities and neighbours are the potential's, at 300 K, over the 16 that stayed amorphous. The mean coordination counts an atom's neighbours, which lie within 1.18 times the sum of the covalent radii. The neighbours are counted in the same way. The rest are means over small cells, which the potential quenched faster. r²SCAN-D3 in the DFT code relaxed the atoms without spin, in a cell whose volume the potential had set, and HSE06 was run on the result. A gap lies between a cell's highest filled and lowest empty levels at Γ. The gap without tail states leaves about four orbitals per hundred atoms out of each band. The formation energy is from the elements' crystals, with no correction. The quench is many orders of magnitude faster than any real melt's, and the glass has no hydrogen or pores, so a deposited film may be denser or lighter. This composition may crystallise or unmix when it is really melted. In tests r²SCAN-D3 lowered the potential's resting cells by 20 to 75 meV/atom, so the potential's structures are approximate.", "check_against_measurements": {"summary": "This method's density was compared with 44 bulk chalcogenide glasses. It was 5% low on average and 12% low at worst, and a change between any two was off by 4.4% (root mean square). Between like glasses of one series it did no better than keeping the volume of an atom constant. The error follows the composition, for a reason that is unchecked. Ge–As–Se glasses with at most 25% Ge and at least 60% Se were 6 to 10% too light and GeS₂ 12%, while selenides with 33 to 40% Ge were within 2%, glasses with Ga within about 3%, and tellurides 0 to 5% too light. The number density is the same quantity over the known mean mass, so it has the same errors. No deposited film was compared, and nor was any gap, formation energy or coordination number.", "properties": {"density": {"bar": "met", "least_change_taken_as_resolved": "13%"}, "number density": {"bar": "met", "least_change_taken_as_resolved": "13%"}}}, "density_g_per_cm3": {"mean": 3.898, "standard_error": 0.016}, "atoms_per_nm3": {"mean": 30.459, "standard_error": 0.125}, "mean_coordination": {"mean": 2.604, "standard_error": 0.002}, "formation_energy_ev_per_atom": {"mean": -0.172, "standard_error": 0.002}, "r2scan_gap_ev": {"mean": 1.128, "standard_error": 0.188}, "r2scan_gap_without_tail_states_ev": {"mean": 1.805, "standard_error": 0.065}, "hse06_gap_ev": {"mean": 1.647, "standard_error": 0.207}, "hse06_gap_without_tail_states_ev": {"mean": 2.403, "standard_error": 0.071}, "each_glass_density_g_per_cm3": [3.93, 3.877, 3.899, 3.895, 3.92, 3.964, 3.878, 4.008, 3.863, 3.848, 3.929, 3.842, 3.886, 4.023, 3.826, 3.781], "neighbours": {"Ge": {"Ge": {"number": 0.013, "distance_angstrom": 2.49}, "Se": {"number": 3.966, "distance_angstrom": 2.393}}, "Se": {"Ge": {"number": 1.7, "distance_angstrom": 2.393}, "Se": {"number": 0.316, "distance_angstrom": 2.37}}}, "small_cells": {"asked": 6, "relaxed": 6, "with_hse06": 6, "whose_relaxation_ended_early": 0, "with_crystalline_order": 0}, "run_times": ["a learned potential's quench at 0.5 K/ps in LAMMPS, 4 melts to a run, 4 runs (400 atoms): 4,397 to 7,446 s each on 4 vCPUs (AMD EPYC).", "a learned potential's quench of 6 small cells in LAMMPS (80 atoms): 200 s on 4 vCPUs (AMD EPYC).", "r²SCAN-D3 relaxation, 6 runs (80 atoms): 213 to 434 s each on 16 vCPUs (Intel Xeon).", "r²SCAN-D3 single point, 6 runs (80 atoms): 15 to 39 s each on 16 vCPUs (Intel Xeon).", "HSE06 single point, 6 runs (80 atoms): 63 to 118 s each on 16 vCPUs (Intel Xeon)."]}